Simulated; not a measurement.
{"formula": "MgHfSn2", "space_group": "R-3m", "property": "relaxed structure and formation energy", "method": {"name": "r²SCAN", "program": "dft", "known_error": "On alloys and other crystals with few anions or none in our tests, it missed measured formation enthalpies by 0.05 eV per atom and volumes by 1.5% on average. Its competing phases and elements may have used any of our builds. Put on one zero, their energies agreed within 0.13 meV per atom in nine of ten, but about one magnetic run in fifty ended in another state."}, "notes": ["A learned potential took the relaxation's first steps, and DFT finished it. No distortion of lower symmetry was looked for, except any that an order of spins or orbitals brings, so the crystal may be unstable against one.", "The values with spin–orbit coupling rest on a further run, with no atom moved. All the others leave it out.", "The hull is built from a list of measured and predicted phases of these elements, in the same method. Most of those were relaxed by a learned potential and then loosely by DFT, which in a few left the potential's cell as it was.", "In our tests the cohesive energies of 22 transition metals missed by 0.4 eV per atom on average, and a compound carries its elements' errors in proportion.", "The states at the Fermi level are averaged over about 0.1 eV.", "The formation energy is relative to hcp Mg, hcp Hf and grey Sn.", "Our list of phases has no other structure of this formula, so none was compared.", "r²SCAN puts grey tin, the reference for Sn, about 0.1 eV per atom too far below white tin, the metal (against the real difference in Mehl et al., arXiv:2010.07168). So a metal's formation energy can be about 0.1 eV too high for each Sn atom, as our fit to measured intermetallics also finds, with a wide scatter. That changes its energy above the hull only where elemental Sn is a competing phase."], "values": {"formation_energy_eV_per_atom": -0.152, "energy_above_hull_meV_per_atom": 143, "cohesive_energy_eV_per_atom": 3.8, "band_gap_eV": 0.0, "states_at_fermi_level_per_eV_per_atom": 0.36, "unenhanced_sommerfeld_coefficient_mJ_per_K2_per_mol_of_atoms": 0.85, "density_g_per_cm3": 8.06, "volume_Å3_per_atom": 22.68, "magnetic_order": "none", "formation_energy_with_spin_orbit_eV_per_atom": -0.151, "band_gap_with_spin_orbit_eV": 0.0, "states_at_fermi_level_with_spin_orbit_per_eV_per_atom": 0.36, "dimensions_of_bonding": 3, "is_polar": false, "nearest_neighbours_Å": {"Mg–Sn": 3.04, "Hf–Sn": 3.05}, "neighbours": {"Mg": "6 Sn at 3.04 Å and 6 Mg at 3.33 Å", "Hf": "6 Sn at 3.05 Å and 6 Hf at 3.33 Å [cuboctahedron]", "Sn": "3 Mg at 3.04 Å, 3 Hf at 3.05 Å and 6 Sn at 3.33 Å [cuboctahedron]"}, "lowest_mixture_of_other_formulas": [{"formula": "HfSn2", "space_group": "P6_222", "share_of_atoms": 0.438, "formation_energy_eV_per_atom": -0.264, "structure_is_from": "the Materials Project"}, {"formula": "Mg2Sn", "space_group": "Fm-3m", "share_of_atoms": 0.375, "formation_energy_eV_per_atom": -0.26, "structure_is_from": "the Materials Project"}, {"formula": "Hf5Sn4", "space_group": "P6_3/mcm", "share_of_atoms": 0.188, "formation_energy_eV_per_atom": -0.436, "structure_is_from": "the Materials Project"}], "energy_above_that_mixture_meV_per_atom": 143}, "structure": {"cell": {"a": 3.333, "c": 28.289}, "sites": [["Mg", "3a", 0, 0, 0], ["Hf", "3b", 0, 0, 0.5], ["Sn", "6c", 0, 0, 0.2503]], "relaxed_in": "r²SCAN", "before_relaxation": {"source": "a calculated one from the Alexandria database", "space_group": "R-3m", "cell": {"a": 3.336, "c": 28.673}, "sites": [["Mg", "3a", 0, 0, 0], ["Hf", "3b", 0, 0, 0.5], ["Sn", "6c", 0, 0, 0.2504]]}}, "notes_on_the_results": {"notes": ["No lower state came from starting with parallel or opposed spins."]}, "run_times": {"relaxation_and_ground_state": ["The learned potential PET-MAD, first guess at the structure, which DFT may not use (4 atoms): 11 s on 4 vCPUs (AMD EPYC).", "r²SCAN single point, 6 runs: from 5 s (4 atoms, 432 k-points, light settings) to 16 s (8 atoms, 256 k-points, spin-polarised, light settings) on 4 vCPUs, summing to 57 s.", "r²SCAN single point, 2 runs (8 atoms, spin-polarised, light settings): 8 s (256 k-points) and 9 s (216 k-points) on 16 vCPUs (Intel Xeon).", "r²SCAN relaxation (4 atoms, 432 k-points, 5 steps): 7 s on 4 vCPUs (AMD EPYC).", "r²SCAN relaxation (4 atoms, 2,646 k-points, 4 steps): 10 s on 16 vCPUs (Intel Xeon).", "r²SCAN single point with band energies (4 atoms, 675 k-points, bands at 267 k-points): 20 s on 4 vCPUs (AMD EPYC).", "r²SCAN single point with density of states (4 atoms, 1,568 k-points): 27 s on 4 vCPUs (Intel Xeon).", "r²SCAN+SOC single point with density of states (4 atoms, 1,568 k-points): 19 s on 16 vCPUs (Intel Xeon).", "Together these used 20 vCPU-minutes."]}}